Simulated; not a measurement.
{"formula": "Bi2ScAlO6", "space_group": "P2_1/c", "property": "infrared spectrum", "method": {"name": "r²SCAN, from the harmonic vibrations at Γ and the Born charges", "program": "dft", "known_error": "In our tests of r²SCAN on 200 measured infrared and Raman lines of 41 crystals, half of the frequencies were within 1.6% and nine in ten within 7%, soft ones worst, but no intensity was compared with a measurement."}, "notes": ["By symmetry, the optical modes are 12Ag + 12Bg, seen in Raman spectra alone; and 17Au + 16Bu, seen in infrared spectra alone.", "Only a few kinds of bond are examined in naming a mode's motion, so it may also stretch others.", "The lines are at their harmonic, transverse frequencies. Stability away from Γ wasn't calculated. Intensities are areas, averaged over directions and for a mole of the formula as it's written. A relative one has the largest as 100, and is null where symmetry forbids the line. Brackets give the direction of the field that is absorbed. Only the main shares of the kinetic energy are given.", "The values leave out spin–orbit coupling.", "The remaining notes are on the crystal's structure and ground state.", "With spin–orbit coupling a gap in r²SCAN is usually too narrow, so it needn't be nearer the real one than the gap without."], "caution": "Some of these results are doubtful; see the notes after them.", "values": {"infrared_active_lines": 33, "strongest_line_cm-1": 41, "its_intensity_km_per_mol": 1615, "total_intensity_km_per_mol": 12306, "highest_polar_longitudinal_frequency_cm-1": 637, "lines": [{"frequency_cm-1": 41, "symmetry": "Bu (⊥ b)", "relative_intensity": 100, "raman_active": false, "kinetic_energy": "O 65%, Bi 24%"}, {"frequency_cm-1": 59, "symmetry": "Au (∥ b)", "relative_intensity": 0, "raman_active": false, "kinetic_energy": "Bi 99%"}, {"frequency_cm-1": 61, "symmetry": "Ag", "relative_intensity": null, "raman_active": true, "kinetic_energy": "Bi 94%"}, {"frequency_cm-1": 67, "symmetry": "Bu (⊥ b)", "relative_intensity": 30, "raman_active": false, "kinetic_energy": "Bi 74%, O 16%"}, {"frequency_cm-1": 68, "symmetry": "Bg", "relative_intensity": null, "raman_active": true, "kinetic_energy": "Bi 99%"}, {"frequency_cm-1": 71, "symmetry": "Ag", "relative_intensity": null, "raman_active": true, "kinetic_energy": "Bi 99%"}, {"frequency_cm-1": 84, "symmetry": "Au (∥ b)", "relative_intensity": 4, "raman_active": false, "kinetic_energy": "Bi 87%"}, {"frequency_cm-1": 92, "symmetry": "Bu (⊥ b)", "relative_intensity": 80, "raman_active": false, "kinetic_energy": "O 51%, Bi 39%"}, {"frequency_cm-1": 94, "symmetry": "Ag", "relative_intensity": null, "raman_active": true, "kinetic_energy": "Bi 91%"}, {"frequency_cm-1": 103, "symmetry": "Bg", "relative_intensity": null, "raman_active": true, "kinetic_energy": "Bi 98%"}, {"frequency_cm-1": 108, "symmetry": "Au (∥ b)", "relative_intensity": 90, "raman_active": false, "kinetic_energy": "O 55%, Bi 28%"}, {"frequency_cm-1": 136, "symmetry": "Bg", "relative_intensity": null, "raman_active": true, "kinetic_energy": "Bi 95%"}, {"frequency_cm-1": 166, "symmetry": "Au (∥ b)", "relative_intensity": 0, "raman_active": false, "kinetic_energy": "O 68%, Sc 17%"}, {"frequency_cm-1": 189, "symmetry": "Bg", "relative_intensity": null, "raman_active": true, "kinetic_energy": "O 99%"}, {"frequency_cm-1": 197, "symmetry": "Bu (⊥ b)", "relative_intensity": 2, "raman_active": false, "kinetic_energy": "O 54%, Sc 21%, Al 21%"}, {"frequency_cm-1": 220, "symmetry": "Ag", "relative_intensity": null, "raman_active": true, "kinetic_energy": "O 93%"}, {"frequency_cm-1": 231, "symmetry": "Bu (⊥ b)", "relative_intensity": 3, "raman_active": false, "kinetic_energy": "O 67%, Sc 32%"}, {"frequency_cm-1": 236, "symmetry": "Bg", "relative_intensity": null, "raman_active": true, "kinetic_energy": "O 100%"}, {"frequency_cm-1": 252, "symmetry": "Au (∥ b)", "relative_intensity": 5, "raman_active": false, "kinetic_energy": "Sc 76%, O 19%"}, {"frequency_cm-1": 266, "symmetry": "Au (∥ b)", "relative_intensity": 2, "raman_active": false, "kinetic_energy": "O 68%, Al 30%"}, {"frequency_cm-1": 273, "symmetry": "Ag", "relative_intensity": null, "raman_active": true, "kinetic_energy": "O 94%"}, {"frequency_cm-1": 274, "symmetry": "Au (∥ b)", "relative_intensity": 2, "raman_active": false, "kinetic_energy": "O 70%, Sc 23%"}, {"frequency_cm-1": 287, "symmetry": "Bu (⊥ b)", "relative_intensity": 47, "raman_active": false, "kinetic_energy": "Sc 59%, O 33%"}, {"frequency_cm-1": 294, "symmetry": "Au (∥ b)", "relative_intensity": 68, "raman_active": false, "kinetic_energy": "Sc 59%, O 36%"}, {"frequency_cm-1": 305, "symmetry": "Bu (⊥ b)", "relative_intensity": 58, "raman_active": false, "kinetic_energy": "Sc 69%, O 23%"}, {"frequency_cm-1": 309, "symmetry": "Bg", "relative_intensity": null, "raman_active": true, "kinetic_energy": "O 98%"}, {"frequency_cm-1": 313, "symmetry": "Ag", "relative_intensity": null, "raman_active": true, "kinetic_energy": "O 100%"}, {"frequency_cm-1": 313, "symmetry": "Au (∥ b)", "relative_intensity": 0, "raman_active": false, "kinetic_energy": "O 48%, Sc 44%"}, {"frequency_cm-1": 330, "symmetry": "Ag", "relative_intensity": null, "raman_active": true, "kinetic_energy": "O 98%"}, {"frequency_cm-1": 336, "symmetry": "Bu (⊥ b)", "relative_intensity": 25, "raman_active": false, "kinetic_energy": "O 65%, Sc 32%"}, {"frequency_cm-1": 342, "symmetry": "Au (∥ b)", "relative_intensity": 16, "raman_active": false, "kinetic_energy": "O 78%, Al 17%"}, {"frequency_cm-1": 343, "symmetry": "Bu (⊥ b)", "relative_intensity": 37, "raman_active": false, "kinetic_energy": "O 81%, Sc 17%"}, {"frequency_cm-1": 344, "symmetry": "Au (∥ b)", "relative_intensity": 0, "raman_active": false, "kinetic_energy": "O 78%"}, {"frequency_cm-1": 359, "symmetry": "Bg", "relative_intensity": null, "raman_active": true, "kinetic_energy": "O 98%"}, {"frequency_cm-1": 378, "symmetry": "Bg", "relative_intensity": null, "raman_active": true, "kinetic_energy": "O 99%"}, {"frequency_cm-1": 399, "symmetry": "Ag", "relative_intensity": null, "raman_active": true, "kinetic_energy": "O 100%"}, {"frequency_cm-1": 400, "symmetry": "Bu (⊥ b)", "relative_intensity": 4, "raman_active": false, "kinetic_energy": "Al 50%, O 42%"}, {"frequency_cm-1": 409, "symmetry": "Ag", "relative_intensity": null, "raman_active": true, "kinetic_energy": "O 100%"}, {"frequency_cm-1": 417, "symmetry": "Au (∥ b)", "relative_intensity": 34, "raman_active": false, "kinetic_energy": "Al 82%", "motion": "stretches Al–O"}, {"frequency_cm-1": 418, "symmetry": "Bu (⊥ b)", "relative_intensity": 47, "raman_active": false, "kinetic_energy": "Al 80%", "motion": "stretches Al–O"}, {"frequency_cm-1": 424, "symmetry": "Bu (⊥ b)", "relative_intensity": 40, "raman_active": false, "kinetic_energy": "Al 73%, O 19%", "motion": "stretches Al–O"}, {"frequency_cm-1": 439, "symmetry": "Au (∥ b)", "relative_intensity": 6, "raman_active": false, "kinetic_energy": "Al 68%, O 21%", "motion": "stretches Al–O"}, {"frequency_cm-1": 448, "symmetry": "Bg", "relative_intensity": null, "raman_active": true, "kinetic_energy": "O 100%", "motion": "stretches Al–O"}, {"frequency_cm-1": 454, "symmetry": "Ag", "relative_intensity": null, "raman_active": true, "kinetic_energy": "O 100%"}, {"frequency_cm-1": 458, "symmetry": "Ag", "relative_intensity": null, "raman_active": true, "kinetic_energy": "O 100%", "motion": "stretches Al–O"}, {"frequency_cm-1": 461, "symmetry": "Bu (⊥ b)", "relative_intensity": 8, "raman_active": false, "kinetic_energy": "O 57%, Al 38%"}, {"frequency_cm-1": 500, "symmetry": "Bg", "relative_intensity": null, "raman_active": true, "kinetic_energy": "O 100%"}, {"frequency_cm-1": 508, "symmetry": "Au (∥ b)", "relative_intensity": 0, "raman_active": false, "kinetic_energy": "O 78%, Al 21%", "motion": "stretches Al–O"}, {"frequency_cm-1": 520, "symmetry": "Au (∥ b)", "relative_intensity": 19, "raman_active": false, "kinetic_energy": "O 94%", "motion": "stretches Al–O"}, {"frequency_cm-1": 521, "symmetry": "Bu (⊥ b)", "relative_intensity": 0, "raman_active": false, "kinetic_energy": "O 94%", "motion": "stretches Al–O"}, {"frequency_cm-1": 536, "symmetry": "Au (∥ b)", "relative_intensity": 0, "raman_active": false, "kinetic_energy": "O 89%", "motion": "stretches Al–O"}, {"frequency_cm-1": 542, "symmetry": "Bu (⊥ b)", "relative_intensity": 18, "raman_active": false, "kinetic_energy": "O 93%", "motion": "stretches Al–O"}, {"frequency_cm-1": 548, "symmetry": "Bu (⊥ b)", "relative_intensity": 14, "raman_active": false, "kinetic_energy": "O 94%"}, {"frequency_cm-1": 570, "symmetry": "Au (∥ b)", "relative_intensity": 1, "raman_active": false, "kinetic_energy": "O 70%, Al 16%"}, {"frequency_cm-1": 600, "symmetry": "Bg", "relative_intensity": null, "raman_active": true, "kinetic_energy": "O 99%"}, {"frequency_cm-1": 643, "symmetry": "Bg", "relative_intensity": null, "raman_active": true, "kinetic_energy": "O 100%", "motion": "stretches Al–O"}, {"frequency_cm-1": 670, "symmetry": "Ag", "relative_intensity": null, "raman_active": true, "kinetic_energy": "O 100%", "motion": "stretches Al–O"}]}, "structure": {"cell": {"a": 5.446, "b": 5.612, "c": 9.506, "beta": 124.83}, "sites": [["Bi", "4e", 0.2433, 0.0428, 0.7508], ["Sc", "2a", 0, 0, 0], ["Al", "2d", 0.5, 0, 0.5], ["O", "4e", 0.1676, 0.1923, 0.4555], ["O", "4e", 0.2693, 0.7126, 0.456], ["O", "4e", 0.3513, 0.0238, 0.2615]], "relaxed_in": "r²SCAN", "starting_structure": "a calculated one from the Alexandria database"}, "ground_state": {"method": "r²SCAN", "program": "dft", "energy_above_hull_meV_per_atom": 65, "magnetic_order": "none"}, "notes_on_the_results": {"notes": ["The second strongest line, at 108 cm⁻¹, is 90% as strong as the strongest, so a small error could make them change places.", "The Born charges, as means over directions and each element's atoms, are 5.13 for Bi, 3.83 for Sc, 3.29 for Al and −2.90 for O. A line's dipole needn't follow from the mean Born charges, since their principal values run from −3.63 to −2.17 for O.", "The polar mode at 41 cm⁻¹ is so soft that a small error in the forces would move it far.", "The remaining notes are on the crystal's structure and ground state.", "Without spin–orbit coupling, a wide gap in r²SCAN of an oxide of Bi is typically within about 10% of the measured edge of absorption."]}, "run_times": {"this_property": ["r²SCAN DFPT Γ-point phonons, permittivity and Born charges with their ground state (20 atoms, 36 k-points, further k-points of its own for the field's response): 33 s on 16 vCPUs (AMD EPYC).", "r²SCAN DFPT Γ-point phonons with their ground state (20 atoms, 150 k-points): 90 s on 16 vCPUs (AMD EPYC).", "Together these used 33 vCPU-minutes."]}}